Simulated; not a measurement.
{"formula": "Ca2Rh2Zn", "space_group": "C2/c", "property": "orbital make-up of the electronic states", "method": {"name": "r²SCAN, with Löwdin's projections of the states", "program": "our DFT code", "known_error": "In our tests on 61 crystals, our DFT code and VASP agreed within 0.05 eV on a centre and 1 point on a share nine times in ten, but another choice of orbitals often changes a share by 10 to 60% of itself, and typically moves a centre by 0.1 eV, or by 0.3 for an early metal's d and 0.7 for a metal's p."}, "notes": ["Our DFT code projects the states on free atoms' orbitals, made orthogonal by Löwdin's method, and our own script averages over energy, so counts and shares are approximate.", "A shell's centre is the mean energy of the middle 80% of its filled states, over all its element's atoms, and its marks are the means around their 10% and 90% points. Its count includes its share of the bonds, so a formally empty shell has one too.", "In our tests against measurement (in arXiv:1505.05245 and arXiv:2007.11150), r²SCAN put the d states of Zn and Cd 1.6 to 3.2 eV too high.", "Energies are from the Fermi level, and states are counted down to −12 eV, or −17 for Zn 3d. A shell may have gaps between its marks, so its centre is a mean and needn't be a level. Weight in a distant band can pull a mark far out, and the centre too.", "Densities of states are of both spins, and are converged to about 5%, except beside narrow peaks and in dips. Those at the Fermi level are averaged over about 0.1 eV, so beside a steep edge they take in its tail.", "The rest of the states lies in shells that aren't named, such as most elements' outer s, or in no orbital, as between the atoms. Most metals' empty p shells aren't projected on, so their neighbours' counts and shares take in part of that weight.", "The empty d shell of Ca is projected on for the shares, and not for the counts.", "The d shell of Ca is wide enough to take in part of the neighbours' states, so its weight at the Fermi level can be too high."], "structure": {"cell": {"a": 9.777, "b": 5.556, "c": 7.692, "beta": 103.45}, "sites": [["Ca", "8f", 0.1478, 0.1407, 0.1467], ["Rh", "8f", 0.133, 0.3573, 0.5076], ["Zn", "4e", 0, 0.6131, 0.25]], "relaxed_in": "r²SCAN", "starting_structure": "a calculated one, made by putting other elements into a structure from the Materials Project or the Crystallography Open Database and relaxing it with the learned potential PET-OMat"}, "values": {"filled_shells": {"Rh 4d": {"electrons_per_atom": 8.9, "centre_eV": -1.77, "lower_mark_eV": -3.0, "upper_mark_eV": -0.6}, "Zn 3d": {"electrons_per_atom": 10.0, "centre_eV": -6.9, "lower_mark_eV": -7.0, "upper_mark_eV": -6.8}}, "states_at_the_fermi_level_per_eV_per_atom": 0.49, "mean_states_per_eV_per_atom_in_ranges_from_the_fermi_level": {"−1.5 to 0 eV": 1.22, "−0.3 to 0 eV": 0.8, "0 to 0.3 eV": 0.45, "0 to 1.5 eV": 0.43}, "shares_at_the_fermi_level_percent": {"Rh 4d": 51, "Ca 3d": 19, "Zn 3d": 1, "the rest": 30}, "states_at_the_fermi_level_per_eV_per_atom_of_its_element": {"Ca 3d": 0.23, "Rh 4d": 0.62, "Zn 3d": 0.015}}, "ground_state": {"method": "r²SCAN", "program": "our DFT code", "energy_above_hull_meV_per_atom": 26, "magnetic_order": "none"}, "notes_on_the_results": {"notes": ["Within 1.5 eV of the Fermi level the density of states, per eV and atom and averaged over about 0.1 eV, is highest (2.52) at −1.30 eV. It stays above half of that from −2.73 to −1.02 eV, which reaches beyond those 1.5 eV. Within 1.5 eV of the Fermi level it is lowest (0.34) at +0.65 eV.", "The remaining notes are on the crystal's structure and ground state.", "The crystal lies 26 meV per atom above another structure of this formula, one from OQMD in space group Immm."]}, "run_times": {"this_property": ["Our DFT code, r²SCAN single point with density of states, 2 runs (10 atoms, 320 k-points, 1,764-point k-mesh for the density of states): 33 to 38 s each on 16 vCPUs (AMD EPYC).", "Of these, the runs added for the analysis of the shells (methods run: r²SCAN) used 10 vCPU-minutes.", "Of these, the runs added for the analysis of the Fermi level (methods run: r²SCAN) used 8.8 vCPU-minutes.", "A calculation may also rest on runs that weren't added for it."]}}